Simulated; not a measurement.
{"formula": "Gd2RuO6", "space_group": "C2/c", "property": "band gap", "method": {"name": "HSE06, without phonons or spin–orbit coupling", "program": "dft", "known_error": "In our one test on a magnet of a 4d or 5d metal HSE06's gap was about 2 eV wider than the measured one, and in 44 magnetic insulators of 3d metals it missed by 0.7 eV on average."}, "notes": ["Whether the gap is direct is judged in the zone of the magnetic cell, which is twice as large as the crystal's primitive cell and folds its bands.", "HSE06 with spin–orbit coupling isn't set up here for magnets.", "The remaining notes are on the crystal's structure and ground state.", "r²SCAN can choose the wrong magnetic order, or give one to a crystal that really has none."], "caution": "The crystal's structure or ground state is in some doubt; see the notes after the results.", "structure": {"cell": {"a": 16.333, "b": 11.218, "c": 5.443, "beta": 108.43}, "sites": [["Gd", "4e", 0, 0.1074, 0.25], ["Gd", "4e", 0, 0.6333, 0.25], ["Gd", "8f", 0.176, 0.1099, 0.8749], ["Ru", "8f", 0.1506, 0.3523, 0.45], ["O", "8f", 0.0738, 0.2362, 0.5872], ["O", "8f", 0.0782, 0.4646, 0.4865], ["O", "8f", 0.0929, 0.0184, 0.0716], ["O", "8f", 0.1066, 0.2797, 0.1425], ["O", "8f", 0.2298, 0.2964, 0.7378], ["O", "8f", 0.2313, 0.4476, 0.3702]], "relaxed_in": "r²SCAN", "starting_structure": "a guess, made by putting other elements into another crystal's structure, and relaxing or resizing it with learned potentials"}, "values": {"band_gap_eV": 2.22, "gap_type": "direct", "least_direct_gap_eV": 2.22, "band_gap_with_spin_orbit_eV": null}, "ground_state": {"method": "r²SCAN", "program": "dft", "energy_above_hull_meV_per_atom": 15, "band_gap_eV": 0.98, "magnetic_order": "antiferromagnetic", "kind_of_order_is_decided_in_this_method": false}, "notes_on_the_results": {"notes": ["The remaining notes are on the crystal's structure and ground state.", "The magnetic order is undecided, since the lowest states are too close to rank with confidence.", "The ground state leaves out spin–orbit coupling, which is strong on Ru, and can change or remove the moments, and with them the order and any gap."]}, "run_times": {"this_property": ["HSE06 single point with band energies (72 atoms, 6 k-points, bands at 3 k-points, spin-polarised): 89 s on 32 vCPUs (AMD EPYC)."]}}